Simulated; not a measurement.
{"formula": "CaZnMnF6", "space_group": "P-31c", "property": "relaxed structure and formation energy", "method": {"name": "r²SCAN+U (U = 1.7 eV on Mn)", "program": "dft", "known_error": "On oxides and halides with a U in our tests, it missed measured formation enthalpies by 0.03 eV per atom and volumes by 1% on average. Its competing phases and elements may have used any of our builds. Put on one zero, their energies agreed within 0.13 meV per atom in nine of ten, but about one magnetic run in fifty ended in another state."}, "notes": ["A learned potential took the relaxation's first steps, and DFT finished it. No distortion of lower symmetry was looked for, except any that an order of spins or orbitals brings, so the crystal may be unstable against one.", "The hull is built from a list of measured and predicted phases of these elements, in the same method. Most of those were relaxed by a learned potential and then loosely by DFT, which in a few left the potential's cell as it was.", "The energies of the metals with a U, and of O₂, F₂ and Cl₂, each have a shift that is fitted to measured formation enthalpies.", "In our tests on fluorides of Cr and Co, the method favoured the metal's higher valence by about 0.2 eV per metal atom, which bears on the energy above the hull.", "Through its 6 F, Ca shares edges with 3 Zn, and corners with 6 Mn. Through its 6 F, Zn shares edges with 3 Ca, and corners with 6 Mn. Through its 6 F, Mn shares corners with 6 Ca and 6 Zn.", "The formation energy is relative to fcc Ca, hcp Zn, Mn's fitted energy and F₂'s fitted energy.", "Our list of phases has no other structure of this formula, so none was compared.", "In our tests on five chlorides and bromides, the gap in r²SCAN with a U was up to 1.5 eV too narrow. We have tested no fluoride, whose gap may be several eV too narrow.", "r²SCAN+U can choose the wrong magnetic order, or give one to a crystal that really has none."], "structure": {"cell": {"a": 5.481, "c": 9.006}, "sites": [["Ca", "2c", "1/3", "2/3", 0.25], ["Zn", "2d", "2/3", "1/3", 0.25], ["Mn", "2b", 0, 0, 0], ["F", "12i", 0.0309, 0.3449, 0.6276]], "relaxed_in": "r²SCAN+U (U = 1.7 eV on Mn)", "before_relaxation": {"source": "a calculated one from the Alexandria database", "space_group": "P-31c", "cell": {"a": 5.55, "c": 9.193}, "sites": [["Ca", "2c", "1/3", "2/3", 0.25], ["Zn", "2d", "2/3", "1/3", 0.25], ["Mn", "2b", 0, 0, 0], ["F", "12i", 0.0283, 0.343, 0.628]]}}, "values": {"formation_energy_eV_per_atom": -3.207, "energy_above_hull_meV_per_atom": 65, "band_gap_eV": 3.98, "gap_is_direct": false, "least_direct_gap_eV": 3.99, "density_g_per_cm3": 3.89, "volume_Å3_per_atom": 13.02, "magnetic_order": "antiferromagnetic", "kind_of_order_is_decided_in_this_method": true, "net_moment_μB_per_formula_unit": 0.0, "dimensions_of_bonding": 3, "is_polar": false, "nearest_neighbours_Å": {"Zn–F": 2.04, "Mn–F": 2.15, "Ca–F": 2.25}, "neighbours": {"Ca": "6 F at 2.25 Å [CaF₆ octahedron, angles 80 to 98°]", "Zn": "6 F at 2.04 Å [ZnF₆ octahedron, angles 83 to 93°]", "Mn": "6 F at 2.15 Å [MnF₆ octahedron, angles 86 to 94°]", "F": "1 Zn at 2.04 Å, 1 Mn at 2.15 Å and 1 Ca at 2.25 Å"}, "shortest_distances_of_other_pairs_Å": {"Ca–Zn": 3.16, "Ca–Mn": 3.88, "Zn–Mn": 3.88}, "lowest_mixture_of_other_formulas": [{"formula": "CaF2", "space_group": "Fm-3m", "share_of_atoms": 0.333, "formation_energy_eV_per_atom": -4.259, "structure_is_from": "the Materials Project"}, {"formula": "MnF2", "space_group": "P4_2/mnm", "share_of_atoms": 0.333, "formation_energy_eV_per_atom": -2.953, "structure_is_from": "the Materials Project"}, {"formula": "ZnF2", "space_group": "P4_2/mnm", "share_of_atoms": 0.333, "formation_energy_eV_per_atom": -2.605, "structure_is_from": "the Materials Project"}], "energy_above_that_mixture_meV_per_atom": 65}, "notes_on_the_results": {"notes": ["The lowest orders that were compared lie within 1 meV per magnetic atom of each other, so in this method the crystal would order only below about 10 K, if at all, unless other pairs of spins couple more strongly.", "Occupations of the d shells' natural orbitals, out of 1 for each spin, with U = 1.7 eV on Mn: Mn, majority 1.00 × 3, 0.99 × 2 and minority 0.06 × 2, 0.02 × 3.", "The band gap is indirect, from L to Γ. The least direct gap lies at Γ."]}, "run_times": {"relaxation_and_ground_state": ["The learned potential PET-OMat, first guess at the structure, which DFT may not use (18 atoms): 11 s on 4 vCPUs (AMD EPYC).", "r²SCAN+U single point, 4 runs (18 atoms, spin-polarised): from 12 s (48 k-points, light settings) to 16 s (48 k-points) on 4 vCPUs (AMD EPYC), summing to 53 s.", "r²SCAN+U single point, 7 runs (spin-polarised): from 13 s (36 atoms, 24 k-points, light settings) to 39 s (72 atoms, 16 k-points, light settings) on 16 vCPUs (AMD EPYC), summing to 2.3 min.", "r²SCAN+U relaxation (18 atoms, 48 k-points, spin-polarised, 6 steps): 12 s on 16 vCPUs (AMD EPYC).", "r²SCAN+U single point with band energies, 2 runs (18 atoms, 196 k-points, spin-polarised): 21 s (bands at 73 k-points) and 23 s (bands at 35 k-points) on 16 vCPUs (AMD EPYC).", "Together these used 57 vCPU-minutes."]}}